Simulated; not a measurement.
{"formula": "InSe", "space_group": "C2/m", "property": "orbital make-up of the electronic states", "method": {"name": "r²SCAN+rVV10, with Löwdin's projections of the states", "program": "our DFT code", "known_error": "In our tests on 61 crystals, our DFT code and VASP agreed within 0.05 eV on a centre and 1 point on a share nine times in ten, but another choice of orbitals often changes a share by 10 to 60% of itself, and typically moves a centre by 0.1 eV, or by 0.3 for an early metal's d and 0.7 for a metal's p."}, "notes": ["Our DFT code projects the states on free atoms' orbitals, made orthogonal by Löwdin's method, and our own script averages over energy, so counts and shares are approximate.", "A shell's centre is the mean energy of the middle 80% of its filled states, over all its element's atoms, and its marks are the means around their 10% and 90% points. Its count includes its share of the bonds, so a formally empty shell has one too.", "Energies are from the valence-band top, and states are counted down to −17 eV. A shell may have gaps between its marks, so its centre is a mean and needn't be a level. Weight in a distant band can pull a mark far out, and the centre too.", "The shares of the highest filled and the lowest empty state are means over any states that are degenerate with them. Those within 0.3 eV can differ, since a flatter band nearby can outweigh that state.", "The rest of the states lies in shells that aren't named, such as most elements' outer s, or in no orbital, as between the atoms.", "These states are calculated without spin–orbit coupling, which would split In 5p and Se 4p.", "The remaining notes are on the crystal's structure and ground state.", "A crystal with this formula and space group has been made, but this one began from another, predicted structure, and needn't have the same arrangement of atoms.", "The gap in r²SCAN+rVV10 is typically 20 to 30% too narrow, by our tests."], "caution": "The crystal's structure or ground state is in some doubt; see the notes after the results.", "structure": {"cell": {"a": 11.366, "b": 4.035, "c": 6.113, "beta": 121.91}, "sites": [["In", "4i", 0.1393, 0, 0.0792], ["Se", "4i", 0.1883, 0, 0.6856]], "relaxed_in": "r²SCAN+rVV10", "starting_structure": "a calculated one from the Alexandria database"}, "values": {"filled_shells": {"In 5s": {"electrons_per_atom": 1.1, "centre_eV": -5.05, "lower_mark_eV": -9.1, "upper_mark_eV": -1.9}, "In 5p": {"electrons_per_atom": 1.6, "centre_eV": null, "lower_mark_eV": null, "upper_mark_eV": -0.9}, "Se 4p": {"electrons_per_atom": 4.5, "centre_eV": -2.24, "lower_mark_eV": -5.0, "upper_mark_eV": -0.7}}, "shares_within_0.3_eV_of_the_valence_band_top_percent": {"Se 4p": 66, "In 5p": 25, "In 5s": 7, "the rest": 3}, "shares_within_0.3_eV_of_the_conduction_band_bottom_percent": {"In 5s": 45, "Se 4p": 31, "In 5p": 13, "the rest": 11}, "shares_of_the_highest_filled_state_percent": {"Se 4p": 69, "In 5p": 24, "In 5s": 4, "the rest": 3}, "shares_of_the_lowest_empty_state_percent": {"In 5s": 49, "Se 4p": 30, "In 5p": 10, "the rest": 11}}, "ground_state": {"method": "r²SCAN+rVV10", "program": "our DFT code", "energy_above_hull_meV_per_atom": 36, "magnetic_order": "none"}, "notes_on_the_results": {"notes": ["Part of In 5p lies far down, among the s bands, which pull its lower mark down to −12.5 eV, and can pull its centre too, which comes out at −3.94 eV, so neither is given as a value.", "The remaining notes are on the crystal's structure and ground state.", "The crystal lies 36 meV per atom above another structure of this formula, one from the Materials Project in space group R3m."]}, "run_times": {"this_property": ["Our DFT code, r²SCAN+rVV10 single point with density of states (4 atoms, 8×8×8 k-mesh, 17×17×17 k-mesh for the density of states): 31 s on 16 vCPUs (AMD EPYC)."]}}